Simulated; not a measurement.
{"formula": "Zn2MnTa2O8", "space_group": "C2/c", "property": "surface energy and band edges", "of": {"face": "(1 1 0)", "termination": "Zn (out of ZnO), with O at 0.11 Å, O (out of ZnO) at 0.75 Å and Mn at 1.27 Å beneath it as cut"}, "method": {"name": "r²SCAN+U (U = 1.7 eV on Mn) on a slab, with HSE06 for the band edges that are marked so", "program": "dft", "known_error": "Magnets with a gap are untested, and on ten faces of other crystals ionisation energies were on average 0.8 eV too low in r²SCAN and 0.4 eV off in HSE06, and up to 1.7 and 1.1 too low. No slab in those tests had a U."}, "notes": ["The slab was started in the crystal's magnetic order, and no other was tried at the face.", "The band edges are the crystal's own, and leave out the face's states in the gap.", "The moments are sizes, for each element's outermost atoms, however deep those lie. Each is within a sphere whose radius is about 0.4 of its atom's shortest bond, so a change in that bond at the face changes the value by that alone.", "The cut isn't flat, but goes round some atoms.", "With a U, the d or f electrons at a face may have several states, and no other was sought.", "The slab is bare and stoichiometric. A learned potential (PET-OMat) chose its cut and starting positions, from which r²SCAN+U relaxed it, with its middle held. A reconstruction may have been missed.", "The values leave out spin–orbit coupling.", "The remaining notes are on the crystal's structure and ground state.", "In our tests on oxides of divalent Mn or Ni, the gap in r²SCAN with a U was mostly too narrow, by up to 1.8 eV.", "r²SCAN+U can choose the wrong magnetic order, or give one to a crystal that really has none."], "values": {"surface_energy_J_per_m2": 1.2, "ionisation_energy_eV": 5.7, "electron_affinity_eV": 2.46, "ionisation_energy_hse06_eV": 6.24, "electron_affinity_hse06_eV": 2.03, "gap_at_face_eV": 2.54, "empty_surface_states_below_conduction_bottom_eV": 0.7, "tensile_surface_stress_averaged_over_directions_N_per_m": 0.6, "outer_atoms_move_out_from_slab_middle_A": {"Zn": -0.51}, "moment_within_spheres_of_topmost_atoms_μB": {"Mn": 4.02}, "their_moment_within_spheres_in_the_crystal_μB": {"Mn": 4.24}}, "structure": {"cell": {"a": 19.35, "b": 5.911, "c": 5.243, "beta": 90.22}, "sites": [["Zn", "8f", 0.22, 0.1522, 0.2341], ["Mn", "4e", 0, 0.156, 0.25], ["Ta", "8f", 0.1173, 0.3404, 0.7339], ["O", "8f", 0.0609, 0.1254, 0.5935], ["O", "8f", 0.0718, 0.3908, 0.0656], ["O", "8f", 0.1805, 0.396, 0.4354], ["O", "8f", 0.1941, 0.1466, 0.8649]], "relaxed_in": "r²SCAN+U (U = 1.7 eV on Mn)", "starting_structure": "a measured one from the Crystallography Open Database", "slab": {"atoms": 78, "thickness_A": 17.0, "surface_cell": {"a": 5.24, "b": 10.12, "gamma": 90.2}}}, "ground_state": {"method": "r²SCAN+U", "program": "dft", "energy_above_hull_meV_per_atom": 8, "magnetic_order": "antiferromagnetic"}, "notes_on_the_results": {"notes": ["The cut breaks 11.3 Zn–O (1.96 to 2.11 Å) and 7.5 Mn–O (2.20 Å) bonds per nm², besides 7.5 Zn–O (2.60 to 2.61 Å) contacts, for the two new faces together."]}, "run_times": {"this_property": ["The learned potential PET-OMat, first guess at the structure, which DFT may not use (26 atoms): 9 s on 4 vCPUs (AMD EPYC).", "The learned potential PET-OMat, screening and relaxations of candidate slabs, 5 runs: from 10 s (at most 96 atoms) to 15 min (at most 200 atoms, 6 faces) on 16 vCPUs (AMD EPYC), summing to 31 min.", "r²SCAN+U relaxation in a fixed cell (52 atoms, 12 k-points, spin-polarised, cell with vacuum, 6 steps): 80 s on 16 vCPUs (AMD EPYC).", "r²SCAN+U single point (52 atoms, 16 k-points, spin-polarised, cell with vacuum): 37 s on 16 vCPUs (AMD EPYC).", "r²SCAN+U single point (26 atoms, 48 k-points, spin-polarised): 89 s on 4 vCPUs (Intel Xeon 6975P-C).", "r²SCAN+U relaxation in a fixed cell, 7 runs (spin-polarised, cell with vacuum): from 54 s (78 atoms, 12 k-points, 2 steps) to 4.3 min (156 atoms, 4 k-points, 9 steps) on 16 vCPUs (AMD EPYC), summing to 16 min.", "r²SCAN+U single point, 13 runs (spin-polarised): from 20 s (26 atoms, 40 k-points) to 3.2 min (156 atoms, 8 k-points, cell with vacuum) on 16 vCPUs, summing to 16 min.", "r²SCAN+U single point with band energies, 4 runs (spin-polarised, cell with vacuum): from 2.7 min (78 atoms, 8 k-points, bands at 22 k-points) to 7.2 min (156 atoms, 8 k-points, bands at 14 k-points) on 16 vCPUs, summing to 20 min.", "r²SCAN+U single point with band energies (26 atoms, 25 k-points, bands at 1 k-point, spin-polarised): 33 s on 4 vCPUs (AMD EPYC).", "HSE06 single point with band energies (26 atoms, 25 k-points, bands at 3 k-points, spin-polarised): 2.0 min on 16 vCPUs (Intel Xeon 6975P-C).", "HSE06 single point, 4 runs (spin-polarised, cell with vacuum): from 2.6 min (52 atoms, 9 k-points) to 8.2 min (104 atoms, 3 k-points) on 16 vCPUs (AMD EPYC), summing to 21 min.", "Together these used 29 vCPU-hours.", "These runs were for 4 cuts of its faces together."]}}